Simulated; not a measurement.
{"formula": "Ti4AuAlN2", "space_group": "P-6m2", "property": "electric field gradients and quadrupole couplings", "method": {"name": "r²SCAN", "program": "dft", "known_error": "These runs use's own PAW data, which differ from the ground state's."}, "notes": ["The gradients are for atoms at rest. Vzz is the tensor's principal value of largest size. A coupling is the size of eQVzz/h, for the isotope's tabulated quadrupole moment Q (Stone, IAEA, INDC(NDS)-0833, 2021). A site's number counts its element's sites in the structure's order.", "Spin–orbit coupling is left out, which can move the gradients at and beside Au. In our tests it moved some heavy elements' by next to nothing, and Bi's in Bi₂Se₃ by over half."], "caution": "Some of these results are doubtful; see the notes after them.", "structure": {"cell": {"a": 2.998, "c": 13.56}, "sites": [["Ti", "2g", 0, 0, 0.3358], ["Ti", "2h", "1/3", "2/3", 0.1665], ["Au", "1a", 0, 0, 0], ["Al", "1d", "1/3", "2/3", 0.5], ["N", "2i", "2/3", "1/3", 0.2498]], "relaxed_in": "r²SCAN", "starting_structure": "a calculated one from the Open Quantum Materials Database"}, "values": {"sites": {"Ti1": {"Vzz_1e21_V_per_m2": 1.17, "asymmetry": 0.0, "isotope": "49Ti", "quadrupole_coupling_size_MHz": 7.02, "highest_NQR_line_MHz": 1.5}, "Ti2": {"Vzz_1e21_V_per_m2": 1.56, "asymmetry": 0.0, "isotope": "49Ti", "quadrupole_coupling_size_MHz": 9.29, "highest_NQR_line_MHz": 1.99}, "Au": {"Vzz_1e21_V_per_m2": -36.0, "asymmetry": 0.0, "Vzz_axis": "along c", "isotope": "197Au", "quadrupole_coupling_size_MHz": 476, "highest_NQR_line_MHz": 238}, "Al": {"Vzz_1e21_V_per_m2": -4.3, "asymmetry": 0.0, "isotope": "27Al", "quadrupole_coupling_size_MHz": 15.2, "highest_NQR_line_MHz": 4.57}, "N": {"Vzz_1e21_V_per_m2": -0.01}}}, "ground_state": {"method": "r²SCAN", "program": "dft", "energy_above_hull_meV_per_atom": 23, "magnetic_order": "none"}, "notes_on_the_results": {"notes": ["By Löwdin's projections in the DFT code, Au's d orbitals hold 9.59 electrons, and dxy + dx²−y² − (dxz + dyz)/2 − dz² is +0.08, with z along the axis of Vzz. These counts move charge from anions to cations, so they compare only between sites with like neighbours, and to about 0.03 electron. A positive imbalance makes Vzz more positive, but uneven p orbitals, which aren't counted, often outweigh it.", "The gradient at Au is less sure than the known error says. Those of linear gold(I) were 11 to 38% too small, and those of square-planar gold(III) up to 1.9 mm/s off, most of all where the measured one is near zero.", "At Ti1, Ti2, Al and N, a coarser mesh of k-points may change the gradient by up to a quarter, or by 0.04 × 10²¹ V/m² where it is small.", "At N the asymmetry comes out as 0.00, and 14N's coupling and highest NQR line as 0.0055 and 0.0041 MHz. Only Vzz is given as a value, and it shows only that the gradient is near zero, since in a metal so small a one may be mostly the k-mesh's noise."]}, "run_times": {"this_property": ["r²SCAN single point with electric field gradients (8 atoms, 4,374 k-points): 44 s on 4 vCPUs (Intel Xeon).", "r²SCAN single point with electric field gradients on a coarser k-mesh as a check (8 atoms, 2,205 k-points): 38 s on 4 vCPUs (Intel Xeon).", "r²SCAN single point (8 atoms, 1,156 k-points): 36 s on 4 vCPUs (AMD EPYC).", "Together these used 7.9 vCPU-minutes."]}}